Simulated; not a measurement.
{"formula": "Sc4RhGa3", "space_group": "Pmm2", "property": "Bader charges", "method": {"name": "r²SCAN, with Bader's analysis of the density", "program": "our DFT code", "known_error": "In our tests on over 100 crystals, our DFT code's and VASP's mean charges of an element differed by 0.01 e in the median, and by about 0.3 e at most, in perchlorates, where our DFT code's match a calculation with all the electrons."}, "notes": ["Sites are numbered by element in the order of the structure's list, and are given only where an element's atoms differ by 0.05 e or more.", "A Bader charge is not an oxidation state: in a salt it's usually smaller, and in an alloy it also counts how the atoms share the space.", "Our own script averages the atoms' charges, and gives any maximum of the density on a bond between two like atoms of a non-metal or metalloid to those atoms.", "Electrons between the atoms, as in an electride, count as an atom's unless the density has a maximum there."], "caution": "The crystal's structure or ground state is in some doubt; see the notes after the results.", "values": {"mean_charges_e": {"Sc": 1.48, "Rh": -1.92, "Ga": -1.33}, "charges_of_unlike_sites_e": {"Sc1": 1.45, "Sc2": 1.43, "Sc3": 1.5, "Sc4": 1.54, "Ga1": -1.38, "Ga2": -1.31, "Ga3": -1.31}, "mean_basin_volumes_Å3": {"Sc": 12.2, "Rh": 27.1, "Ga": 25.4}}, "structure": {"cell": {"a": 3.463, "b": 4.212, "c": 10.426}, "sites": [["Sc", "1a", 0, 0, 0], ["Sc", "1b", 0, 0.5, 0.318], ["Sc", "1c", 0.5, 0, 0.5297], ["Sc", "1d", 0.5, 0.5, 0.8052], ["Rh", "1a", 0, 0, 0.7449], ["Ga", "1b", 0, 0.5, 0.5842], ["Ga", "1c", 0.5, 0, 0.2394], ["Ga", "1d", 0.5, 0.5, 0.0879]], "relaxed_in": "r²SCAN", "starting_structure": "a calculated one from the Alexandria database"}, "ground_state": {"method": "r²SCAN", "program": "our DFT code", "energy_above_hull_meV_per_atom": 49, "magnetic_order": "none"}, "notes_on_the_results": {"notes": ["The remaining notes are on the crystal's structure and ground state.", "Another structure of this formula, one from Alexandria in space group P4/mmm, lies 17 meV per atom below the crystal."]}, "run_times": {"this_property": ["Our DFT code, r²SCAN single point with Bader charges (8 atoms, 560 k-points): 51 s on 4 vCPUs (Intel Xeon)."]}}